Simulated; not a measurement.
{"formula": "ThOs2Si2", "space_group": "I4/mmm", "property": "phonon-limited electrical resistivity", "method": {"name": "Harmonic phonons and their coupling to the electrons by linear response in r²SCAN, without spin–orbit coupling, and then the Boltzmann equation, whose result our own script scales to the converged plasma energy", "program": "dft", "known_error": "In our tests it gave 0.35 to 1.6 times the measured resistivities of 37 compounds, and typically 0.85 times."}, "notes": ["The mesh of phonons stands for a supercell 12 Å wide. The electrons' smearing of 0.4 eV, with which the phonons were calculated, can hide a weak charge-density wave. For the sums over the Fermi surface, the phonons and their coupling were interpolated onto a much denser mesh.", "The resistivity that is given without an axis is the inverse of the conductivity's mean over directions, the mean free path is a mean too, and the plasma energy a root mean square.", "Spin–orbit coupling is left out, which may matter with Th and Os.", "In our tests on 20 superconductors, λ in r²SCAN was typically 1.5 times the value inferred from experiment."], "caution": "Some of these results are doubtful; see the notes after them.", "values": {"resistivity_300K_microohm_cm": 23, "resistivity_by_axis_300K_microohm_cm": {"a": 33, "c": 14}, "resistivity_rise_300K_percent_per_K": 0.37, "resistivity_77K_microohm_cm": 3.9, "resistivity_of_8nm_wire_along_best_of_three_axes_300K_microohm_cm": 23, "current_weighted_mean_free_path_300K_nm": 7.0, "drude_lifetime_300K_fs": 12, "electronic_thermal_conductivity_by_wiedemann_franz_300K_W_per_m_K": 33, "plasma_energy_eV": 4.3, "plasma_energy_by_axis_eV": {"a": 3.5, "c": 5.6}, "root_mean_square_fermi_speed_1e6_m_per_s": 0.51, "states_of_both_spins_at_fermi_level_per_eV_per_atom": 0.48, "electron_phonon_coupling_lambda": 0.34, "transport_electron_phonon_coupling": 0.36, "phonon_energy_below_which_half_of_the_transport_coupling_lies_meV": 12, "phonon_energy_below_which_half_of_the_resistivity_at_77K_lies_meV": 11}, "structure": {"cell": {"a": 4.224, "c": 9.762}, "sites": [["Th", "2a", 0, 0, 0], ["Os", "4d", 0, 0.5, 0.25], ["Si", "4e", 0, 0, 0.3677]], "relaxed_in": "r²SCAN", "starting_structure": "a calculated one from the Materials Project"}, "ground_state": {"method": "r²SCAN", "program": "dft", "energy_above_hull_meV_per_atom": 0, "magnetic_order": "none"}, "notes_on_the_results": {"notes": ["In μΩ cm, the resistivity is 1207 times the transport coupling, λ_tr, over the square of the plasma energy in eV, times 0.95 for how fully 300 K excites the phonons, and times 1.00 for the rest: the current favours the states that scatter least, and the bands change within kT of the Fermi level. The rise with temperature and the value at 77 K are by Ziman's formula, which at 77 K lay 10 to 80% above the full Boltzmann equation in our tests.", "The wire is a square one along c, the best of three directions at right angles, whose walls scatter every electron diffusely. Wires in other directions may differ: in our two tests on cubic metals, they gave up to 7% more in NiAl, and about twice as much in ReO₃.", "The mean free path isn't scaled to the converged plasma energy, and its convergence with the mesh for the Fermi surface wasn't checked. With an eighth of the points on the mesh for the Fermi surface, the resistivity comes out within 1%, and the wire's differs by under 1%. The full mesh's density of states is within 3% of the converged one. The phonons' own mesh wasn't refined. At q = (0.5, 0, 0.5) in the reciprocal axes of the cell that is given, where a distortion would double the primitive cell, the phonons are merely interpolated, so an instability there could be missed."]}, "run_times": {"this_property": ["r²SCAN single point, 2 runs (5 atoms): 8 s (128 k-points) and 14 s (1,125 k-points) on 4 vCPUs (Intel Xeon).", "r²SCAN relaxation (5 atoms, 512 k-points, 2 steps): 13 s on 4 vCPUs (Intel Xeon).", "r²SCAN DFPT electron–phonon coupling with its ground state, Boltzmann resistivity and Eliashberg equations (5 atoms, 432 k-points, 16-point q-mesh, 8,192-point fine k- and q-mesh): 76 min on 16 vCPUs (Intel Xeon).", "Together these used 20 vCPU-hours."]}}